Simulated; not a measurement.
{"formula": "Y2BC2", "space_group": "I4/mmm", "property": "plasma frequency and Fermi velocity", "method": {"name": "r²SCAN", "program": "The DFT code and BoltzTraP2 26.3.1", "known_error": "In our tests on 28 metals, its plasma frequencies missed the measured ones by 13% in the median and were mostly too high, most of all in the magnets Fe and FeSn, at 1.7 and 2.6 times the measured."}, "notes": ["BoltzTraP2 interpolated the bands from 1724 irreducible k-points. The sums over the Fermi surface are at 300 K, without spin–orbit coupling. The plasma frequency is Drude's, unscreened. All electrons are taken to have one mean free path λ, which isn't calculated. Correlations that make electrons heavier are left out."], "structure": {"cell": {"a": 3.619, "c": 11.04}, "sites": [["Y", "4e", 0, 0, 0.3512], ["B", "2a", 0, 0, 0], ["C", "4e", 0, 0, 0.1348]], "relaxed_in": "r²SCAN", "starting_structure": "a calculated one, made by putting other elements into a structure from the Materials Project or the Crystallography Open Database and relaxing it with the learned potential PET-OMat"}, "values": {"plasma_frequency_eV": 4.05, "rms_fermi_velocity_1e5_m_per_s": 4.37, "resistivity_times_mean_free_path_1e-16_ohm_m2": 15.3, "lowest_plasma_frequency_eV": 2.87, "highest_plasma_frequency_eV": 5.71, "resistivity_times_mean_free_path_along_best_axis_1e-16_ohm_m2": 8.96, "resistivity_times_mean_free_path_along_worst_axis_1e-16_ohm_m2": 23.6}, "ground_state": {"method": "r²SCAN", "program": "dft", "energy_above_hull_meV_per_atom": 1, "magnetic_order": "none"}, "notes_on_the_results": {"notes": ["The plasma frequency is 2.87 eV in the ab plane and 5.71 along c, with a root mean square of 4.05. On their own k-mesh, these sums have 0.48 states per eV and atom at the Fermi level.", "The resistivity times λ is 23.6 × 10⁻¹⁶ Ω m² in the ab plane and 8.96 along c, with a harmonic mean of 15.3."]}, "run_times": {"this_property": ["r²SCAN single point with band energies, 5 runs (5 atoms, 800 k-points): from 8 s to 12 s (both of those: bands at 320 k-points) on 4 vCPUs (AMD EPYC), summing to 50 s.", "r²SCAN single point with band energies, 2 runs (5 atoms, 800 k-points): 7 s (bands at 625 k-points) and 12 s (bands at 1,724 k-points) on 16 vCPUs (AMD EPYC).", "BoltzTraP2, band interpolation and Boltzmann transport, 4 runs (5 atoms, 4 bands): from 5 s (264 irreducible k-points) to 21 s (1,724 irreducible k-points) on 4 vCPUs (AMD EPYC), summing to 42 s.", "Together these used 11 vCPU-minutes."]}}